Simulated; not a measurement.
{"formula": "LaPtIn4", "space_group": "Cmcm", "property": "orbital make-up of the electronic states", "method": {"name": "r²SCAN, with Löwdin's projections of the states", "program": "our DFT code", "known_error": "In our tests on 61 crystals, our DFT code and VASP agreed within 0.05 eV on a centre and 1 point on a share nine times in ten, but another choice of orbitals often changes a share by 10 to 60% of itself, and typically moves a centre by 0.1 eV, or by 0.3 for an early metal's d and 0.7 for a metal's p."}, "notes": ["Our DFT code projects the states on free atoms' orbitals, made orthogonal by Löwdin's method, and our own script averages over energy, so counts and shares are approximate.", "A shell's centre is the mean energy of the middle 80% of its filled states, over all its element's atoms, and its marks are the means around their 10% and 90% points. Its count includes its share of the bonds, so a formally empty shell has one too.", "Energies are from the Fermi level, and states are counted down to −12 eV, or −17 for La 5d, In 5s and In 5p. A shell may have gaps between its marks, so its centre is a mean and needn't be a level. Weight in a distant band can pull a mark far out, and the centre too.", "Densities of states are of both spins, and are converged to about 5%, except beside narrow peaks and in dips. Those at the Fermi level are averaged over about 0.1 eV, so beside a steep edge they take in its tail.", "The rest of the states lies in shells that aren't named, such as most elements' outer s, or in no orbital, as between the atoms. Most metals' empty p shells aren't projected on, so their neighbours' counts and shares take in part of that weight.", "The d shell of La is wide enough to take in part of the neighbours' states, so its weight in the filled states and at the Fermi level can be too high.", "The f shell of La is empty in the free atom, so its count is mixed in from other states, and its weight in the filled states and at the Fermi level depends much on the projection.", "These states are calculated without spin–orbit coupling, which would split In 5p and Pt 5d."], "structure": {"cell": {"a": 4.577, "b": 16.975, "c": 7.453}, "sites": [["La", "4c", 0, 0.3781, 0.25], ["Pt", "4c", 0, 0.7253, 0.25], ["In", "4a", 0, 0, 0], ["In", "4c", 0, 0.5679, 0.25], ["In", "8f", 0, 0.1839, 0.0502]], "relaxed_in": "r²SCAN", "starting_structure": "a calculated one from the Alexandria database"}, "values": {"filled_shells": {"La 5d": {"electrons_per_atom": 2.2, "centre_eV": -2.42, "lower_mark_eV": -6.4, "upper_mark_eV": -0.5}, "La 4f": {"electrons_per_atom": 0.2, "centre_eV": -1.38, "lower_mark_eV": -4.2, "upper_mark_eV": -0.1}, "Pt 5d": {"electrons_per_atom": 9.0, "centre_eV": -3.66, "lower_mark_eV": -5.1, "upper_mark_eV": -2.2}, "In 5s": {"electrons_per_atom": 1.1, "centre_eV": -5.73, "lower_mark_eV": -8.7, "upper_mark_eV": -1.9}, "In 5p": {"electrons_per_atom": 2.0, "centre_eV": -3.23, "lower_mark_eV": -7.4, "upper_mark_eV": -0.7}}, "states_at_the_fermi_level_per_eV_per_atom": 0.31, "mean_states_per_eV_per_atom_in_ranges_from_the_fermi_level": {"−1.5 to 0 eV": 0.45, "−0.3 to 0 eV": 0.34, "0 to 0.3 eV": 0.29, "0 to 1.5 eV": 0.5}, "shares_at_the_fermi_level_percent": {"In 5p": 46, "La 5d": 25, "In 5s": 11, "Pt 5d": 8, "La 4f": 6, "the rest": 5}, "states_at_the_fermi_level_per_eV_per_atom_of_its_element": {"La 5d": 0.46, "La 4f": 0.11, "Pt 5d": 0.15, "In 5s": 0.051, "In 5p": 0.22}}, "ground_state": {"method": "r²SCAN", "program": "our DFT code", "energy_above_hull_meV_per_atom": 0, "magnetic_order": "none"}, "notes_on_the_results": {"notes": ["Within 1.5 eV of the Fermi level the density of states, per eV and atom and averaged over about 0.1 eV, is highest (0.91) at the upper end of that range. Within 1.5 eV of the Fermi level it is lowest (0.28) at +0.15 eV."]}, "run_times": {"this_property": ["Our DFT code, r²SCAN single point with density of states (12 atoms, 320 k-points, 2,025-point k-mesh for the density of states): 61 s on 16 vCPUs (AMD EPYC)."]}}